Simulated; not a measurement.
{"series": "Guests between the atoms in PbSe (Fm-3m)", "what_changes": "the guest", "about": "These values are gathered from the members' own records, and the series may have further members that aren't given here. A pair of members is compared in the methods that have both. The methods disagree on it if two put it in opposite orders, each by more than any stated margin, and it's otherwise too close to tell if one is within that margin. Signs are counted likewise. A percentage is null where the mean size is within the margin. Agreement between methods doesn't show that they're right.", "quantities": [{"quantity": "the donor level, at which it stops being positive, in eV below the conduction-band bottom", "methods_and_checks": ["Each member is one guest atom in a supercell at one k-point, corrected for the cell's size, and usually by a larger cell in r²SCAN, which in narrow gaps has four. With VASP its structures were searched for in PBEsol and relaxed in r²SCAN, with rVV10 where that is named. The hybrids HSE06 and DD-RSH-CAM, in our DFT code, start mainly from those and from each other's, and r²SCAN's levels are set against HSE06's band edges, so the three aren't independent. Spin–orbit coupling is left out. Where an element has several sites, members may be on different ones. A value that isn't settled is left out, and the members' own records have further doubts. On 104 measured levels r²SCAN was 14% of the gap off on average, which passed our mark. It missed on 3d metals on a site and in Ge. On 105 measured levels HSE06 was 13% of the gap off on average, which passed our mark. It missed on 3d metals on a site, on interstitials and in Ge. On 98 measured levels DD-RSH-CAM was 16% of the gap off on average, which passed our mark. It missed on 3d metals on a site, on interstitials, in Ge, on single acceptors, on interstitial hydrogen and on 3d metals. The tests of the method as it's run here weren't blind: the calculation, and our rules for which values count, were refined after results on those cases had been seen, though nothing was fitted to them. In earlier blind tests against measurement, all three passed our mark on hydrogen and missed it on single donors, and r²SCAN passed it on 3d metals and missed it on single acceptors. A level in the gap is never negative, so the tally of signs says nothing here."], "members": [{"member": "H", "note": "It is (+1/−1) in each method.", "r²SCAN+rVV10": 0.11, "HSE06": 0.05, "DD-RSH-CAM": 0.01}, {"member": "Li", "note": "A hydrogen-like model gives it in each method.", "r²SCAN+rVV10": 0.0, "HSE06": 0.0, "DD-RSH-CAM": 0.0}, {"member": "B", "note": "A hydrogen-like model gives it in each method.", "r²SCAN+rVV10": 0.0, "HSE06": 0.0, "DD-RSH-CAM": 0.0}, {"member": "C", "note": "It is (+2/0) in HSE06. A spread carrier makes it less sure in DD-RSH-CAM.", "r²SCAN+rVV10": 0.64, "HSE06": 0.51, "DD-RSH-CAM": 0.45}, {"member": "N", "note": "None was found in r²SCAN+rVV10 and DD-RSH-CAM. None is counted, though there may be one, in HSE06."}, {"member": "O", "note": "None is counted, though there may be one, in each method."}, {"member": "F", "note": "None was found in each method."}, {"member": "Na", "note": "A hydrogen-like model gives it in each method.", "r²SCAN+rVV10": 0.0, "HSE06": 0.0, "DD-RSH-CAM": 0.0}, {"member": "Mg", "note": "A hydrogen-like model gives it in each method.", "r²SCAN+rVV10": 0.0, "HSE06": 0.0, "DD-RSH-CAM": 0.0}, {"member": "Al", "note": "A hydrogen-like model gives it in each method.", "r²SCAN+rVV10": 0.0, "HSE06": 0.0, "DD-RSH-CAM": 0.0}, {"member": "Si", "note": "A hydrogen-like model gives it in each method.", "r²SCAN+rVV10": 0.0, "HSE06": 0.0, "DD-RSH-CAM": 0.0}, {"member": "Cl", "note": "It is (+1/−1) in each method. At a charge of +1 it has taken one Se's site in r²SCAN+rVV10, so the atom without a site is the host's.", "r²SCAN+rVV10": 0.44, "HSE06": 0.38, "DD-RSH-CAM": 0.34}, {"member": "Ar", "note": "None was found in each method."}, {"member": "K", "note": "A hydrogen-like model gives it in each method. At a charge of +1 it has taken one Pb's site in r²SCAN+rVV10, so the atom without a site is the host's.", "r²SCAN+rVV10": 0.0, "HSE06": 0.0, "DD-RSH-CAM": 0.0}, {"member": "Ti", "note": "None is counted, though there may be one, in r²SCAN+rVV10. It isn't settled in HSE06 and DD-RSH-CAM."}, {"member": "Mn", "note": "None is counted, though there may be one, in r²SCAN+rVV10. It isn't settled in HSE06 and DD-RSH-CAM."}, {"member": "Ni", "note": "It isn't settled in HSE06 and DD-RSH-CAM.", "r²SCAN+rVV10": 0.33}, {"member": "Cu", "note": "A hydrogen-like model gives it in each method.", "r²SCAN+rVV10": 0.0, "HSE06": 0.0, "DD-RSH-CAM": 0.0}, {"member": "Zn", "note": "A hydrogen-like model gives it in each method.", "r²SCAN+rVV10": 0.0, "HSE06": 0.0, "DD-RSH-CAM": 0.0}, {"member": "As", "note": "It is (+1/−1) in each method.", "r²SCAN+rVV10": 0.32, "HSE06": 0.31, "DD-RSH-CAM": 0.23}, {"member": "Mo", "note": "None is counted, though there may be one, in r²SCAN+rVV10. It isn't settled in HSE06 and DD-RSH-CAM."}, {"member": "Ru", "note": "It isn't settled in DD-RSH-CAM.", "r²SCAN+rVV10": 0.16, "HSE06": 0.04}, {"member": "Pd", "note": "None is counted, though there may be one, in each method."}, {"member": "Ag", "note": "A hydrogen-like model gives it in each method.", "r²SCAN+rVV10": 0.0, "HSE06": 0.0, "DD-RSH-CAM": 0.0}, {"member": "Ta", "note": "None is counted, though there may be one, in r²SCAN+rVV10. It isn't settled in HSE06 and DD-RSH-CAM."}, {"member": "W", "note": "None is counted, though there may be one, in r²SCAN+rVV10. It isn't settled in HSE06 and DD-RSH-CAM."}, {"member": "Pt", "note": "None was found in each method."}, {"member": "Au", "note": "A hydrogen-like model gives it in each method.", "r²SCAN+rVV10": 0.0, "HSE06": 0.0, "DD-RSH-CAM": 0.0}], "agreement": {"margin": 0.05, "all methods": {"on_each_member's_sign": {"agree": 3, "disagree": 0, "too_close_to_tell": 13}, "on_each_pair's_order": {"agree": 42, "disagree": 0, "too_close_to_tell": 78}}, "HSE06 against r²SCAN+rVV10": {"on_each_member's_sign": {"agree": 3, "disagree": 0, "too_close_to_tell": 13}, "on_each_pair's_order": {"agree": 42, "disagree": 0, "too_close_to_tell": 78}, "mean_difference": -0.0238, "mean_absolute_difference_as_percent_of_the_mean_size": 22.8, "mean_absolute_difference_in_changes_between_members_as_percent_of_their_mean_size": 22.7}, "DD-RSH-CAM against r²SCAN+rVV10": {"on_each_member's_sign": {"agree": 3, "disagree": 0, "too_close_to_tell": 12}, "on_each_pair's_order": {"agree": 39, "disagree": 0, "too_close_to_tell": 66}, "mean_difference": -0.032, "mean_absolute_difference_as_percent_of_the_mean_size": 31.8, "mean_absolute_difference_in_changes_between_members_as_percent_of_their_mean_size": 30.5}}}, {"quantity": "the acceptor level, at which it turns negative, in eV above the valence-band top", "methods_and_checks": ["Each member is one guest atom in a supercell at one k-point, corrected for the cell's size, and usually by a larger cell in r²SCAN, which in narrow gaps has four. With VASP its structures were searched for in PBEsol and relaxed in r²SCAN, with rVV10 where that is named. The hybrids HSE06 and DD-RSH-CAM, in our DFT code, start mainly from those and from each other's, and r²SCAN's levels are set against HSE06's band edges, so the three aren't independent. Spin–orbit coupling is left out. Where an element has several sites, members may be on different ones. A value that isn't settled is left out, and the members' own records have further doubts. On 104 measured levels r²SCAN was 14% of the gap off on average, which passed our mark. It missed on 3d metals on a site and in Ge. On 105 measured levels HSE06 was 13% of the gap off on average, which passed our mark. It missed on 3d metals on a site, on interstitials and in Ge. On 98 measured levels DD-RSH-CAM was 16% of the gap off on average, which passed our mark. It missed on 3d metals on a site, on interstitials, in Ge, on single acceptors, on interstitial hydrogen and on 3d metals. The tests of the method as it's run here weren't blind: the calculation, and our rules for which values count, were refined after results on those cases had been seen, though nothing was fitted to them. In earlier blind tests against measurement, all three passed our mark on hydrogen and missed it on single donors, and r²SCAN passed it on 3d metals and missed it on single acceptors. A level in the gap is never negative, so the tally of signs says nothing here."], "members": [{"member": "H", "note": "It is (+1/−1) in each method.", "r²SCAN+rVV10": 0.61, "HSE06": 0.67, "DD-RSH-CAM": 0.53}, {"member": "Li", "note": "None was found in each method."}, {"member": "B", "note": "None is counted, though there may be one, in each method."}, {"member": "C", "note": "It is (0/−2) in HSE06 and DD-RSH-CAM.", "r²SCAN+rVV10": 0.56, "HSE06": 0.52, "DD-RSH-CAM": 0.42}, {"member": "N", "note": "A hydrogen-like model gives it in r²SCAN+rVV10 and DD-RSH-CAM. A spread carrier makes it less sure in HSE06.", "r²SCAN+rVV10": 0.0, "HSE06": 0.01, "DD-RSH-CAM": 0.0}, {"member": "O", "note": "It is (0/−2) in each method.", "r²SCAN+rVV10": 0.15, "HSE06": 0.24, "DD-RSH-CAM": 0.14}, {"member": "F", "note": "A hydrogen-like model gives it in each method.", "r²SCAN+rVV10": 0.0, "HSE06": 0.0, "DD-RSH-CAM": 0.0}, {"member": "Na", "note": "None was found in each method."}, {"member": "Mg", "note": "None is counted, though there may be one, in each method."}, {"member": "Al", "note": "None is counted, though there may be one, in each method."}, {"member": "Si", "note": "None is counted, though there may be one, in each method."}, {"member": "P", "note": "It isn't settled in HSE06.", "r²SCAN+rVV10": 0.32, "DD-RSH-CAM": 0.18}, {"member": "Cl", "note": "It is (+1/−1) in each method. At a charge of +1 it has taken one Se's site in r²SCAN+rVV10, so the atom without a site is the host's.", "r²SCAN+rVV10": 0.28, "HSE06": 0.34, "DD-RSH-CAM": 0.2}, {"member": "Ar", "note": "None was found in each method."}, {"member": "K", "note": "None was found in each method. At a charge of +1 it has taken one Pb's site in r²SCAN+rVV10, so the atom without a site is the host's."}, {"member": "Ti", "note": "None is counted, though there may be one, in r²SCAN+rVV10. It isn't settled in HSE06 and DD-RSH-CAM."}, {"member": "Cr", "note": "None is counted, though there may be one, in each method."}, {"member": "Mn", "note": "None is counted, though there may be one, in r²SCAN+rVV10. It isn't settled in HSE06 and DD-RSH-CAM."}, {"member": "Fe", "note": "None is counted, though there may be one, in r²SCAN+rVV10. It isn't settled in HSE06 and DD-RSH-CAM."}, {"member": "Co", "note": "None is counted, though there may be one, in r²SCAN+rVV10 and HSE06. It isn't settled in DD-RSH-CAM."}, {"member": "Ni", "note": "None is counted, though there may be one, in r²SCAN+rVV10 and HSE06. It isn't settled in DD-RSH-CAM."}, {"member": "Cu", "note": "None was found in each method."}, {"member": "Zn", "note": "None is counted, though there may be one, in each method."}, {"member": "As", "note": "It is (+1/−1) in each method.", "r²SCAN+rVV10": 0.4, "HSE06": 0.41, "DD-RSH-CAM": 0.31}, {"member": "Mo", "note": "None is counted, though there may be one, in r²SCAN+rVV10. It isn't settled in HSE06 and DD-RSH-CAM."}, {"member": "Ru", "note": "None was found in r²SCAN+rVV10 and HSE06. None is counted, though there may be one, in DD-RSH-CAM."}, {"member": "Pd", "note": "None is counted, though there may be one, in each method."}, {"member": "Ag", "note": "None was found in each method."}, {"member": "Ta", "note": "None is counted, though there may be one, in r²SCAN+rVV10. It isn't settled in HSE06 and DD-RSH-CAM."}, {"member": "W", "note": "None is counted, though there may be one, in r²SCAN+rVV10. It isn't settled in HSE06 and DD-RSH-CAM."}, {"member": "Pt", "note": "None was found in each method."}, {"member": "Au", "note": "None was found in each method."}], "agreement": {"margin": 0.05, "all methods": {"on_each_member's_sign": {"agree": 6, "disagree": 0, "too_close_to_tell": 2}, "on_each_pair's_order": {"agree": 24, "disagree": 0, "too_close_to_tell": 4}}, "DD-RSH-CAM against r²SCAN+rVV10": {"on_each_member's_sign": {"agree": 6, "disagree": 0, "too_close_to_tell": 2}, "on_each_pair's_order": {"agree": 24, "disagree": 0, "too_close_to_tell": 4}, "mean_difference": -0.0675, "mean_absolute_difference_as_percent_of_the_mean_size": 23.3, "mean_absolute_difference_in_changes_between_members_as_percent_of_their_mean_size": 24.4}, "HSE06 against r²SCAN+rVV10": {"on_each_member's_sign": {"agree": 5, "disagree": 0, "too_close_to_tell": 2}, "on_each_pair's_order": {"agree": 19, "disagree": 0, "too_close_to_tell": 2}, "mean_difference": 0.0271, "mean_absolute_difference_as_percent_of_the_mean_size": 13.5, "mean_absolute_difference_in_changes_between_members_as_percent_of_their_mean_size": 17.5}}}, {"quantity": "formation energy from the elements at 0 K, with the Fermi level in mid-gap, in eV", "methods_and_checks": ["The guest comes from its element at 0 K, and any atom that it replaces returns to its own, so no compound limits their chemical potentials. The Fermi level is in the middle of HSE06's gap, and each method has its own lowest charge there. The elements have r²SCAN's structures and magnetic orders in each method, but for weak moments and moves worth under 0.05 eV, and any change that r²SCAN found in a larger supercell is added in each. Unless it's noted otherwise, the r²SCAN and rev-vdW-DF2 values are VASP's, shifted by our DFT code's difference from it on single points in r²SCAN. The HSE06 value comes from the same code and supercells as its levels, with no dispersion forces. The rev-vdW-DF2 value comes from single points in VASP on r²SCAN's structures and spins, at each charge within 0.5 eV of the lowest in r²SCAN. HSE06's and rev-vdW-DF2's formation energies haven't been checked against measurements."], "members": [{"member": "H", "r²SCAN+rVV10": 1.01, "HSE06": 0.99, "rev-vdW-DF2": 1.05}, {"member": "Li", "r²SCAN+rVV10": -0.91, "HSE06": -0.89, "rev-vdW-DF2": -0.82}, {"member": "B", "r²SCAN+rVV10": 2.62, "HSE06": 2.42, "rev-vdW-DF2": 2.6}, {"member": "C", "r²SCAN+rVV10": 4.77, "HSE06": 5.02, "rev-vdW-DF2": 4.68}, {"member": "N", "r²SCAN+rVV10": 2.8, "HSE06": 3.16, "rev-vdW-DF2": 2.71}, {"member": "O", "r²SCAN+rVV10": -0.65, "HSE06": -0.11, "rev-vdW-DF2": -0.69}, {"member": "F", "r²SCAN+rVV10": -2.66, "HSE06": -2.19, "rev-vdW-DF2": -2.48}, {"member": "Na", "r²SCAN+rVV10": -0.3, "HSE06": -0.12, "rev-vdW-DF2": 0.02}, {"member": "Mg", "r²SCAN+rVV10": -0.56, "HSE06": -0.54, "rev-vdW-DF2": -0.39}, {"member": "Al", "r²SCAN+rVV10": 0.2, "HSE06": 0.04, "rev-vdW-DF2": 0.32}, {"member": "Si", "r²SCAN+rVV10": 1.88, "HSE06": 1.66, "rev-vdW-DF2": 1.98}, {"member": "Cl", "note": "At a charge of +1 it has taken one Se's site in r²SCAN+rVV10, so the atom without a site is the host's.", "r²SCAN+rVV10": 0.64, "HSE06": 1.08, "rev-vdW-DF2": 0.73}, {"member": "Ar", "r²SCAN+rVV10": 3.0, "HSE06": 3.33, "rev-vdW-DF2": 3.15}, {"member": "K", "note": "At a charge of +1 it has taken one Pb's site in r²SCAN+rVV10, so the atom without a site is the host's.", "r²SCAN+rVV10": 0.5, "HSE06": 0.78, "rev-vdW-DF2": 0.79}, {"member": "Ti", "r²SCAN+rVV10": -0.22, "rev-vdW-DF2": -0.04}, {"member": "Cr", "r²SCAN+rVV10": 0.96, "rev-vdW-DF2": 1.47}, {"member": "Mn", "r²SCAN+rVV10": 0.06, "rev-vdW-DF2": 0.78}, {"member": "Fe", "r²SCAN+rVV10": 1.47, "rev-vdW-DF2": 1.78}, {"member": "Co", "note": "The charge in mid-gap is +1 in r²SCAN+rVV10, +2 in HSE06, +1 in rev-vdW-DF2. HSE06's value rests on elemental Co, and a hybrid is poorly suited to a magnetic metal.", "r²SCAN+rVV10": 1.43, "HSE06": 0.49, "rev-vdW-DF2": 1.83}, {"member": "Ni", "note": "The charge in mid-gap is +1 in r²SCAN+rVV10, 0 in rev-vdW-DF2.", "r²SCAN+rVV10": 1.37, "rev-vdW-DF2": 1.31}, {"member": "Cu", "r²SCAN+rVV10": 0.87, "HSE06": 0.62, "rev-vdW-DF2": 0.86}, {"member": "Zn", "r²SCAN+rVV10": 0.53, "HSE06": 0.42, "rev-vdW-DF2": 0.63}, {"member": "As", "r²SCAN+rVV10": 2.61, "HSE06": 2.66, "rev-vdW-DF2": 2.4}, {"member": "Mo", "note": "The charge in mid-gap is +3 in r²SCAN+rVV10, +4 in rev-vdW-DF2.", "r²SCAN+rVV10": 2.81, "rev-vdW-DF2": 3.13}, {"member": "Ru", "note": "HSE06's value rests on elemental Ru, and a hybrid is poorly suited to a metal with partly filled d bands.", "r²SCAN+rVV10": 2.87, "HSE06": 2.29, "rev-vdW-DF2": 3.14}, {"member": "Pd", "note": "HSE06's value rests on elemental Pd, and a hybrid is poorly suited to a metal with partly filled d bands.", "r²SCAN+rVV10": 0.82, "HSE06": 0.47, "rev-vdW-DF2": 0.8}, {"member": "Ag", "r²SCAN+rVV10": 1.08, "HSE06": 1.03, "rev-vdW-DF2": 1.14}, {"member": "Ta", "r²SCAN+rVV10": 1.62, "rev-vdW-DF2": 1.83}, {"member": "W", "r²SCAN+rVV10": 3.7, "rev-vdW-DF2": 3.89}, {"member": "Pt", "note": "HSE06's value rests on elemental Pt, and a hybrid is poorly suited to a metal with partly filled d bands.", "r²SCAN+rVV10": 1.22, "HSE06": 0.92, "rev-vdW-DF2": 1.33}, {"member": "Au", "r²SCAN+rVV10": 1.35, "HSE06": 1.32, "rev-vdW-DF2": 1.45}], "agreement": {"margin": 0.1, "all methods": {"on_each_member's_sign": {"agree": 27, "disagree": 0, "too_close_to_tell": 4}, "on_each_pair's_order": {"agree": 411, "disagree": 23, "too_close_to_tell": 31}}, "rev-vdW-DF2 against r²SCAN+rVV10": {"on_each_member's_sign": {"agree": 28, "disagree": 0, "too_close_to_tell": 3}, "on_each_pair's_order": {"agree": 429, "disagree": 5, "too_close_to_tell": 31}, "mean_difference": 0.145, "mean_absolute_difference_as_percent_of_the_mean_size": 11.7, "mean_absolute_difference_in_changes_between_members_as_percent_of_their_mean_size": 12.3}, "HSE06 against r²SCAN+rVV10": {"on_each_member's_sign": {"agree": 22, "disagree": 0, "too_close_to_tell": 1}, "on_each_pair's_order": {"agree": 225, "disagree": 14, "too_close_to_tell": 14}, "mean_difference": -0.0117, "mean_absolute_difference_as_percent_of_the_mean_size": 17.4, "mean_absolute_difference_in_changes_between_members_as_percent_of_their_mean_size": 22.2}}}, {"quantity": "its charge with the Fermi level in mid-gap", "methods_and_checks": ["Each member is one guest atom in a supercell at one k-point, corrected for the cell's size, and usually by a larger cell in r²SCAN, which in narrow gaps has four. With VASP its structures were searched for in PBEsol and relaxed in r²SCAN, with rVV10 where that is named. The hybrids HSE06 and DD-RSH-CAM, in our DFT code, start mainly from those and from each other's, and r²SCAN's levels are set against HSE06's band edges, so the three aren't independent. Spin–orbit coupling is left out. Where an element has several sites, members may be on different ones. A value that isn't settled is left out, and the members' own records have further doubts. On 104 measured levels r²SCAN was 14% of the gap off on average, which passed our mark. It missed on 3d metals on a site and in Ge. On 105 measured levels HSE06 was 13% of the gap off on average, which passed our mark. It missed on 3d metals on a site, on interstitials and in Ge. On 98 measured levels DD-RSH-CAM was 16% of the gap off on average, which passed our mark. It missed on 3d metals on a site, on interstitials, in Ge, on single acceptors, on interstitial hydrogen and on 3d metals. The tests of the method as it's run here weren't blind: the calculation, and our rules for which values count, were refined after results on those cases had been seen, though nothing was fitted to them. In earlier blind tests against measurement, all three passed our mark on hydrogen and missed it on single donors, and r²SCAN passed it on 3d metals and missed it on single acceptors. In the tallies, a charge of 0 or two equal charges count as too close to tell."], "members": [{"member": "H", "r²SCAN+rVV10": 1.0, "HSE06": 1.0, "DD-RSH-CAM": 1.0}, {"member": "Li", "r²SCAN+rVV10": 1.0, "HSE06": 1.0, "DD-RSH-CAM": 1.0}, {"member": "B", "r²SCAN+rVV10": 3.0, "HSE06": 3.0, "DD-RSH-CAM": 3.0}, {"member": "C", "r²SCAN+rVV10": 0.0, "HSE06": 0.0, "DD-RSH-CAM": 0.0}, {"member": "N", "r²SCAN+rVV10": -1.0, "HSE06": -1.0, "DD-RSH-CAM": -1.0}, {"member": "O", "r²SCAN+rVV10": -2.0, "HSE06": -2.0, "DD-RSH-CAM": -2.0}, {"member": "F", "r²SCAN+rVV10": -1.0, "HSE06": -1.0, "DD-RSH-CAM": -1.0}, {"member": "Na", "r²SCAN+rVV10": 1.0, "HSE06": 1.0, "DD-RSH-CAM": 1.0}, {"member": "Mg", "r²SCAN+rVV10": 2.0, "HSE06": 2.0, "DD-RSH-CAM": 2.0}, {"member": "Al", "r²SCAN+rVV10": 3.0, "HSE06": 3.0, "DD-RSH-CAM": 3.0}, {"member": "Si", "r²SCAN+rVV10": 4.0, "HSE06": 4.0, "DD-RSH-CAM": 4.0}, {"member": "Cl", "note": "At a charge of +1 it has taken one Se's site in r²SCAN+rVV10, so the atom without a site is the host's.", "r²SCAN+rVV10": -1.0, "HSE06": -1.0, "DD-RSH-CAM": -1.0}, {"member": "Ar", "r²SCAN+rVV10": 0.0, "HSE06": 0.0, "DD-RSH-CAM": 0.0}, {"member": "K", "note": "At a charge of +1 it has taken one Pb's site in r²SCAN+rVV10, so the atom without a site is the host's.", "r²SCAN+rVV10": 1.0, "HSE06": 1.0, "DD-RSH-CAM": 1.0}, {"member": "Ti", "r²SCAN+rVV10": 4.0}, {"member": "Cr", "r²SCAN+rVV10": 1.0}, {"member": "Mn", "r²SCAN+rVV10": 2.0}, {"member": "Fe", "r²SCAN+rVV10": 2.0}, {"member": "Co", "r²SCAN+rVV10": 1.0, "HSE06": 2.0}, {"member": "Ni", "r²SCAN+rVV10": 1.0}, {"member": "Cu", "r²SCAN+rVV10": 1.0, "HSE06": 1.0, "DD-RSH-CAM": 1.0}, {"member": "Zn", "r²SCAN+rVV10": 2.0, "HSE06": 2.0, "DD-RSH-CAM": 2.0}, {"member": "As", "r²SCAN+rVV10": 1.0, "HSE06": 1.0, "DD-RSH-CAM": 1.0}, {"member": "Mo", "r²SCAN+rVV10": 3.0}, {"member": "Ru", "r²SCAN+rVV10": 1.0, "HSE06": 1.0}, {"member": "Pd", "r²SCAN+rVV10": 0.0, "HSE06": 0.0, "DD-RSH-CAM": 0.0}, {"member": "Ag", "r²SCAN+rVV10": 1.0, "HSE06": 1.0, "DD-RSH-CAM": 1.0}, {"member": "Ta", "r²SCAN+rVV10": 5.0}, {"member": "W", "r²SCAN+rVV10": 4.0}, {"member": "Pt", "r²SCAN+rVV10": 0.0, "HSE06": 0.0, "DD-RSH-CAM": 0.0}, {"member": "Au", "r²SCAN+rVV10": 1.0, "HSE06": 1.0, "DD-RSH-CAM": 1.0}], "agreement": {"all methods": {"on_each_member's_sign": {"agree": 19, "disagree": 0, "too_close_to_tell": 4}, "on_each_pair's_order": {"agree": 195, "disagree": 0, "too_close_to_tell": 58}}, "HSE06 against r²SCAN+rVV10": {"on_each_member's_sign": {"agree": 19, "disagree": 0, "too_close_to_tell": 4}, "on_each_pair's_order": {"agree": 195, "disagree": 0, "too_close_to_tell": 58}, "mean_difference": 0.0435, "mean_absolute_difference_as_percent_of_the_mean_size": 3.4, "mean_absolute_difference_in_changes_between_members_as_percent_of_their_mean_size": 5.6}, "DD-RSH-CAM against r²SCAN+rVV10": {"on_each_member's_sign": {"agree": 17, "disagree": 0, "too_close_to_tell": 4}, "on_each_pair's_order": {"agree": 171, "disagree": 0, "too_close_to_tell": 39}, "mean_difference": 0.0, "mean_absolute_difference_as_percent_of_the_mean_size": 0.0, "mean_absolute_difference_in_changes_between_members_as_percent_of_their_mean_size": 0.0}}}, {"quantity": "the distance from the guest to its nearest atom at that charge, in Å", "methods_and_checks": ["It is VASP's, in the first supercell, after a search in PBEsol, and wasn't checked against measurement. Each functional relaxes from the last one's structure, and stops once it's predicted to gain under 8 meV more (16 in r²SCAN, after its first step), so distances may be a few hundredths of an Å off its own minimum, or still the last one's."], "members": [{"member": "H", "r²SCAN+rVV10": 1.51}, {"member": "Li", "r²SCAN+rVV10": 2.57}, {"member": "B", "r²SCAN+rVV10": 2.12}, {"member": "C", "r²SCAN+rVV10": 1.84}, {"member": "N", "r²SCAN+rVV10": 1.87}, {"member": "O", "r²SCAN+rVV10": 2.33}, {"member": "F", "r²SCAN+rVV10": 2.5}, {"member": "Na", "r²SCAN+rVV10": 2.75}, {"member": "Mg", "r²SCAN+rVV10": 2.58}, {"member": "Al", "r²SCAN+rVV10": 2.4}, {"member": "Si", "r²SCAN+rVV10": 2.28}, {"member": "Cl", "note": "At a charge of +1 it has taken one Se's site in r²SCAN+rVV10, so the atom without a site is the host's.", "r²SCAN+rVV10": 2.81}, {"member": "Ar", "r²SCAN+rVV10": 2.98}, {"member": "K", "note": "At a charge of +1 it has taken one Pb's site in r²SCAN+rVV10, so the atom without a site is the host's.", "r²SCAN+rVV10": 3.07}, {"member": "Ti", "r²SCAN+rVV10": 2.44}, {"member": "Cr", "r²SCAN+rVV10": 2.61}, {"member": "Mn", "r²SCAN+rVV10": 2.55}, {"member": "Fe", "r²SCAN+rVV10": 2.46}, {"member": "Co", "r²SCAN+rVV10": 2.36}, {"member": "Ni", "r²SCAN+rVV10": 2.45}, {"member": "Cu", "r²SCAN+rVV10": 2.5}, {"member": "Zn", "r²SCAN+rVV10": 2.49}, {"member": "As", "r²SCAN+rVV10": 2.56}, {"member": "Mo", "r²SCAN+rVV10": 2.55}, {"member": "Ru", "r²SCAN+rVV10": 2.54}, {"member": "Pd", "r²SCAN+rVV10": 2.66}, {"member": "Ag", "r²SCAN+rVV10": 2.67}, {"member": "Ta", "r²SCAN+rVV10": 2.44}, {"member": "W", "r²SCAN+rVV10": 2.45}, {"member": "Pt", "r²SCAN+rVV10": 2.41}, {"member": "Au", "r²SCAN+rVV10": 2.42}]}]}